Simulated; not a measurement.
{"formula": "AgPbPuO5", "space_group": "C2/c", "property": "band gap", "method": {"name": "HSE06, without phonons or spin–orbit coupling", "program": "dft", "known_error": "We have no test on such magnets, and in our tests on four magnetic dioxides of actinides HSE06 missed the measured gap by 0.3 eV on average."}, "notes": ["Spin–orbit coupling, which is left out, splits a partly filled f shell, and may change this gap markedly.", "Coordinates of k are in the reciprocal axes of the conventional cell.", "The remaining notes are on the crystal's structure and ground state.", "A partly filled 5f shell has several states in r²SCAN, and a calculation can end in one that is up to 0.1 eV per atom above the lowest, with another gap and another ranking of the magnetic orders.", "r²SCAN puts the filled 5f levels of plutonium too high and the empty ones too low, so the real gap may be much wider than r²SCAN's, as it was by 1.5 to 2 eV in our tests of three dioxides.", "r²SCAN can choose the wrong magnetic order, or give one to a crystal that really has none."], "caution": "The crystal's structure or ground state is in some doubt; see the notes after the results.", "values": {"band_gap_eV": 2.04, "gap_type": "indirect, but nearly direct", "valence_top_at": "Γ", "conduction_bottom_at": "zone-boundary point k = (0.5, 0.5, −0.5)", "least_direct_gap_eV": 2.06, "least_direct_gap_at": "zone-boundary point k = (0.5, 0.5, −0.5)", "band_gap_with_spin_orbit_eV": null}, "structure": {"cell": {"a": 7.672, "b": 9.823, "c": 7.788, "beta": 113.35}, "sites": [["Ag", "4e", 0, 0.0067, 0.25], ["Pb", "4e", 0, 0.4553, 0.25], ["Pu", "4c", 0.25, 0.25, 0], ["O", "4e", 0, 0.6963, 0.25], ["O", "8f", 0.0973, 0.1984, 0.1171], ["O", "8f", 0.2175, 0.4514, 0.0664]], "relaxed_in": "r²SCAN", "starting_structure": "a calculated one from the Alexandria database"}, "ground_state": {"method": "r²SCAN", "program": "dft", "energy_above_hull_meV_per_atom": 67, "band_gap_eV": 1.05, "band_gap_with_spin_orbit_eV": 0.81, "magnetic_order": "antiferromagnetic"}, "notes_on_the_results": {"notes": ["HSE06 with spin–orbit coupling isn't set up here for magnets. The change that the coupling makes in r²SCAN would leave a gap of 1.80 eV, but what it does to this partly filled shell there needn't hold in HSE06.", "The remaining notes are on the crystal's structure and ground state.", "The ground state's moments on plutonium are the spins alone, without the orbital moments that spin–orbit coupling brings. The real moments on plutonium, and their order, may be quite different, or they may vanish."]}, "run_times": {"this_property": ["HSE06 single point with band energies (16 atoms, 30 k-points, bands at 8 k-points, spin-polarised): 12 min on 16 vCPUs (Intel Xeon).", "PBEsol+U single point, 2 runs (16 atoms, 12 k-points, spin-polarised): 24 to 31 s each on 4 vCPUs (Intel Xeon).", "PBEsol+U search for the lowest filling of the orbitals (16 atoms, 12 k-points, spin-polarised, light settings): 59 s on 4 vCPUs (Intel Xeon).", "HSE06 single point (16 atoms, 30 k-points, spin-polarised): 5.8 min on 16 vCPUs (Intel Xeon).", "Together these used 4.8 vCPU-hours."]}}